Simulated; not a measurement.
{"series": "The residual resistivity of CoSi2 (fluorite) with Rh on sites of Co", "what_changes": "their number", "about": "These values are gathered from the members' own records, and the series may have further members that aren't given here. A pair of members is compared in the methods that have both. The methods disagree on it if two put it in opposite orders, each by more than any stated margin, and it's otherwise too close to tell if one is within that margin. Signs are counted likewise. A percentage is null where the mean size is within the margin. Agreement between methods doesn't show that they're right.", "quantities": [{"quantity": "the residual resistivity, in µΩ·cm", "methods_and_checks": ["The Kubo–Greenwood formula on plane-wave DFT in VASP, with our own extrapolation from an added scattering rate η to none, in three random supercells of about 200 sites, with their atoms at rest after relaxations by a learned potential and then PBEsol. The cells' scatter leaves a value unsure by several per cent or more, in all the methods alike, so close members' order is unsure. We didn't calculate whether a crystal would hold so much disorder. We compared about 680 of our results with about 3 defects for each 100 sites, in PBEsol, with the dilute limit by another method and program, which they needn't match exactly. In hosts with ample carriers, about 530 defects with no spin gave a median of 0.99 times that limit, with four fifths between 0.78 and 1.22 times, and all between 0.3 and 2.5. Another 70 weak scatterers, whose limit is under 5 µΩ·cm, gave 0.8 to 2.3 times, and 34 that were run with spin 0.2 to 1.9. In semimetals and other hosts with few carriers, 46 gave 0.1 to 3.3 times. That leaves out the cases that we call unresolved and ten whose guests lay in another place, and no larger amount was compared. The functionals share these errors, so their spread is no bound on them. This method narrowly passed its lab check on crystals. r²SCAN (or PBEsol, for three with moments) was off by a factor of 1.32 on average, where our limit for passing is 1.35, against the measured residual resistivities of 21 crystals with 2 to 26% of vacancies or solutes. It gave 0.6 to 1.3 times the measured value, but 3.5 times for one nitride whose perfect crystal is unstable. It put in the right order all ten pairs that differ only in amount, and whose measured values differ by over 20%. None had interstitials or exchanged atoms, and none was of NiAl, TiN, Ru, Mo, Rh or Ir."], "members": [{"member": "2.9 for each 100 of all its sites, which is 9% of its Co sites", "note": "In r²SCAN, PBEsol and LDA a higher range of η moves the value by over 20%.", "r²SCAN": 9.2, "PBEsol": 8.2, "LDA": 7.9}, {"member": "12.1 for each 100 of all its sites, which is 36% of its Co sites", "r²SCAN": 38.6, "PBEsol": 36.6, "LDA": 36.4}], "agreement": {"margin": 2.0, "all methods": {"on_each_member's_sign": {"agree": 2, "disagree": 0}, "on_each_pair's_order": {"agree": 1, "disagree": 0}}, "PBEsol against r²SCAN": {"on_each_member's_sign": {"agree": 2, "disagree": 0}, "on_each_pair's_order": {"agree": 1, "disagree": 0}, "mean_difference": -1.5, "mean_absolute_difference_as_percent_of_the_mean_size": 6.3, "mean_absolute_difference_in_changes_between_members_as_percent_of_their_mean_size": 3.4}, "LDA against r²SCAN": {"on_each_member's_sign": {"agree": 2, "disagree": 0}, "on_each_pair's_order": {"agree": 1, "disagree": 0}, "mean_difference": -1.75, "mean_absolute_difference_as_percent_of_the_mean_size": 7.3, "mean_absolute_difference_in_changes_between_members_as_percent_of_their_mean_size": 3.1}}}]}